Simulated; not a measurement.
{"formula": "HfO2", "crystal": "monoclinic HfO2", "space_group": "P2_1/c", "property": "how much a point defect lowers the lattice thermal conductivity", "of": {"defect": "P on Hf's site", "site": "4e (0.2237, 0.0417, 0.2922)", "charge": 1, "unpaired_electrons": 0, "guest's_distance_from_that_site_in_r²SCAN_Å": 0.66, "masses_amu": {"P": 31.0, "Hf": 178.5}, "1e20_per_cm3_as_percent_of_the_atoms": 0.11}, "series": ["Defects on Hf's site in monoclinic HfO2, at a charge of +1, as scatterers of heat", "P on Hf's site in monoclinic HfO2, at each charge, as a scatterer of heat", "P on Hf's site in different crystals, at a charge of +1, as a scatterer of heat"], "method": {"programs": "VASP 6.6.1 for the forces, phono3py 4.13 for three-phonon scattering and the Boltzmann equation, FourPhonon 1.3 for four-phonon scattering, and our own scripts for the sum over the three lowest branches, isotope scattering (by Tamura's formula), relaxations, force constants and T-matrix", "steps": ["The defect's spin and starting structure were taken from a separate search of ours in VASP, among several structures. By that search's energies in r²SCAN, set against HSE06's band edges, this is its stable charge for Fermi levels from 0 to 3.04 eV above the valence-band top, in a gap of 5.68 eV.", "It was relaxed in r²SCAN in supercells of 72 and 144 sites, and from r²SCAN's structure in HSE06 and in PBEsol in 72, each at that method's own lattice constants, in a uniform background charge. Its distances and stretching constants are given for the large supercell in r²SCAN, and for the small one in the other two.", "In each of those, force constants were calculated for the guest and its first neighbours, and for any far-moved or spin-bearing atoms and their neighbours, by moves of ±0.02 Å, with symmetry used for equivalent atoms. In r²SCAN's small supercell that was done for the nearest 18 atoms, out to about the second neighbours, and every method takes the outer ones' part from there. In r²SCAN's large supercell it was also done for 5 atoms at the ends of the bonds beyond those that the strain weakens most, and every method takes their part from there. HSE06 and PBEsol take the change from the small supercell to the large one from r²SCAN. Further out, to about 9 Å, the change in the force constants comes from the defect's strain and the pure crystal's third-order constants.", "Each phonon's rate of scattering is the T-matrix's, which holds to all orders for one defect in an endless crystal (after Mingo and others, 2010). It's averaged over the defect's orientations, multiplied by the concentration, and added to the phonon's other rates. A rate that is given for a frequency is a weighted mean over the phonons within about 12% of it, each scaled to it as the fourth power (or within about 20% and as the square, for the pure crystal's). So near a sharp resonance it can be far from the rate at that very frequency. Mass and bonds interfere, so their separate parts don't add up to the whole. A resonance here is a frequency at which one scattering channel's phase shift rises through an odd multiple of π/2, where that channel scatters as strongly as it can. It may be sharp or very broad, and is counted only if the shift goes on by at least 0.1π before it falls back. The shifts are found with the crystal's spectrum smoothed over about 0.2% of its highest frequency, so a resonance that needs a sharper feature of that spectrum, such as a flat band's edge, isn't counted. In 200 tests on coarser grids of frequencies and wavevectors, 96% gave the same result within 3%. In the others the lowest resonance moved by up to 60%, or was found on only one grid.", "The pure crystal was relaxed in each method, at 0 K and with no thermal expansion. HSE06's was relaxed in r²SCAN with the hybrid's change in the forces and stress added, as found in a supercell of 72 atoms.", "Its harmonic force constants come from moving each atom by ±0.02 Å, in r²SCAN in a supercell of 144 atoms. HSE06's and PBEsol's are those, plus the method's own difference from r²SCAN in 72 atoms. Each supercell has one k-point, away from Γ, and a cutoff of 420 eV. The dipoles' long-range part has VASP's Born charges in PBEsol, and the electronic permittivity in r²SCAN from our DFT code. It's multiplied by 1.03 in HSE06 and 0.92 in PBEsol, as fitted to their distant force constants.", "Its third- and fourth-order constants were fitted to the forces in small, randomly shaken supercells, in r²SCAN and in PBEsol. HSE06 has no fit of its own. It takes r²SCAN's, with the third order multiplied by 1.02, the ratio of the two methods' cubic forces in one shaken supercell.", "The conductivity is the lattice's alone, with three-phonon, four-phonon and natural isotope scattering, and is a mean over directions unless one is named. Relaxation times were summed over a mesh of 2,197 wavevectors, except in the three lowest branches, which our own script summed over 6,000 distinct ones that crowd towards Γ. There the three- and four-phonon rates are interpolated, with the three-phonon ones near Γ calculated on meshes two and four times as fine. For longer waves than were calculated, both are taken to fall as the square of the frequency. What the full solution of the Boltzmann equation adds to the relaxation times' result was taken from a mesh of 125 wavevectors, and the tunnelling between branches was added."], "known_error": "This method missed our pass mark against measurements at 300 K. For 11 impurities that give few free carriers, r²SCAN's added thermal resistivity is typically off by a factor of 1.6, either way, where the mark was 1.5. The worst three are off by 2.5 to 3, and the conductivity itself typically by 22%. Of 21 pairs of their samples that differ clearly, 15 are in the right order. A twelfth impurity gave no result. No oxide is in that check. It's much worse for dopants that give free carriers. For five in Si, 3C-SiC and GaN, the measured added resistivity is typically four times r²SCAN's, and can be far more, probably because the carriers' own scattering is left out. So these values aren't those of a crystal with that many free carriers. The change in the force constants is cut off beyond the nearest atoms, in every method alike. Against r²SCAN's own forces for a frozen sound wave, on ten dopants, that put the bonds' part of the scattering off by about 10% in the middle of the acoustic band, and by a typical factor of 1.5 (2.7 at worst) at the lowest frequencies tested, either way. Against published calculations of 12 defects, r²SCAN's added resistivity is within 40% for nine. For three shallow dopants it's about two to four times smaller than theirs, which we haven't explained."}, "results": {"r²SCAN": {"mean_conductivity_at_300_K_without_free_carriers_W_per_m_K": {"pure": 13.1, "1e17 per cm³": 13.1, "1e18 per cm³": 13.0, "1e19 per cm³": 12.3, "1e20 per cm³": 8.9, "1e21 per cm³": 4.11}, "defects_per_cm3_that_lower_it_by": {"a tenth": 1.9e+19, "half": 2.8e+20}, "with_1e20_defects_per_cm3": {"fall_at_300_K_percent": 32, "added_thermal_resistivity_at_300_K_m_K_per_kW": 36, "conductivity_at_300_K_with_part_of_the_scattering_W_per_m_K": {"the change of mass alone": 12.3, "the change of the bonds alone": 8.73}, "other_conductivities_W_per_m_K": {"along a, at 300 K": {"pure": 13.1, "with_defects": 8.84}, "along b, at 300 K": {"pure": 14.9, "with_defects": 9.96}, "across a and b, at 300 K": {"pure": 11.2, "with_defects": 7.89}, "at 200 K": {"pure": 21.7, "with_defects": 12.1}, "at 400 K": {"pure": 9.51, "with_defects": 7.16}, "at 600 K": {"pure": 6.32, "with_defects": 5.26}, "with boundaries that limit free paths to 20 nm, at 300 K": {"pure": 5.41, "with_defects": 4.17}, "with boundaries that limit free paths to 100 nm, at 300 K": {"pure": 8.42, "with_defects": 5.75}, "with boundaries that limit free paths to 1000 nm, at 300 K": {"pure": 11.4, "with_defects": 7.47}}, "below_which_half_of_the_heat_is_carried_by_relaxation_times_at_300_K": {"frequency_THz": {"pure": 2.3}, "free_path_nm": {"pure": 41}}, "mean_scattering_rates_of_phonons_at_300_K_per_ns": {"1.5 THz": {"by_the_defects": 23, "by_their_mass_alone": 0.7, "by_their_bonds_alone": 27, "in_the_pure_crystal": 40}, "2 THz": {"by_the_defects": 94, "by_their_mass_alone": 2.1, "by_their_bonds_alone": 110, "in_the_pure_crystal": 61}, "3 THz": {"by_the_defects": 110, "by_their_mass_alone": 12, "by_their_bonds_alone": 120, "in_the_pure_crystal": 120}, "4 THz": {"by_the_defects": 120, "by_their_mass_alone": 37, "by_their_bonds_alone": 120, "in_the_pure_crystal": 180}, "6 THz": {"by_the_defects": 140, "by_their_mass_alone": 51, "by_their_bonds_alone": 130, "in_the_pure_crystal": 330}, "8 THz": {"by_the_defects": 180, "by_their_mass_alone": 20, "by_their_bonds_alone": 180, "in_the_pure_crystal": 670}}}, "lowest_resonance": {"frequency_THz": 2.2}, "the_guest's_neighbours": [{"to": "1 O", "distance_Å": 1.53, "stretching_constant_eV_per_Å2": 30.6}, {"to": "2 O", "distance_Å": 1.55, "stretching_constant_eV_per_Å2": 26.3}, {"to": "1 O", "distance_Å": 1.59, "stretching_constant_eV_per_Å2": 19.9}, {"to": "1 O", "distance_Å": 2.9, "stretching_constant_eV_per_Å2": -1.6}, {"to": "1 O", "distance_Å": 2.97, "stretching_constant_eV_per_Å2": -1.8}, {"to": "1 O", "distance_Å": 2.97, "stretching_constant_eV_per_Å2": -1.3}], "Hf's_neighbours_in_the_pure_crystal": [{"to": "1 O", "distance_Å": 2.03, "stretching_constant_eV_per_Å2": 7.6}, {"to": "1 O", "distance_Å": 2.04, "stretching_constant_eV_per_Å2": 6.7}, {"to": "2 O", "distance_Å": 2.13, "stretching_constant_eV_per_Å2": 4.0}, {"to": "1 O", "distance_Å": 2.15, "stretching_constant_eV_per_Å2": 3.6}, {"to": "1 O", "distance_Å": 2.22, "stretching_constant_eV_per_Å2": 0.2}, {"to": "1 O", "distance_Å": 2.24, "stretching_constant_eV_per_Å2": 1.1}], "principal_stiffnesses_against_moving_that_atom_alone_eV_per_Å2": {"P": [43.0, 57.0, 65.4], "Hf in the pure crystal": [23.6, 24.7, 25.1]}}, "HSE06": {"mean_conductivity_at_300_K_without_free_carriers_W_per_m_K": {"pure": 13.0, "1e17 per cm³": 13.0, "1e18 per cm³": 13.0, "1e19 per cm³": 12.3, "1e20 per cm³": 8.79, "1e21 per cm³": 4.04}, "defects_per_cm3_that_lower_it_by": {"a tenth": 1.8e+19, "half": 2.7e+20}, "with_1e20_defects_per_cm3": {"fall_at_300_K_percent": 33, "added_thermal_resistivity_at_300_K_m_K_per_kW": 37, "conductivity_at_300_K_with_part_of_the_scattering_W_per_m_K": {"the change of mass alone": 12.3, "the change of the bonds alone": 8.62}, "other_conductivities_W_per_m_K": {"along a, at 300 K": {"pure": 13.2, "with_defects": 8.8}, "along b, at 300 K": {"pure": 14.6, "with_defects": 9.66}, "across a and b, at 300 K": {"pure": 11.4, "with_defects": 7.91}, "at 200 K": {"pure": 21.7, "with_defects": 11.9}, "at 400 K": {"pure": 9.49, "with_defects": 7.08}, "at 600 K": {"pure": 6.31, "with_defects": 5.23}, "with boundaries that limit free paths to 20 nm, at 300 K": {"pure": 5.4, "with_defects": 4.14}, "with boundaries that limit free paths to 100 nm, at 300 K": {"pure": 8.4, "with_defects": 5.69}, "with boundaries that limit free paths to 1000 nm, at 300 K": {"pure": 11.3, "with_defects": 7.38}}, "below_which_half_of_the_heat_is_carried_by_relaxation_times_at_300_K": {"frequency_THz": {"pure": 2.3}, "free_path_nm": {"pure": 41}}, "mean_scattering_rates_of_phonons_at_300_K_per_ns": {"1.5 THz": {"by_the_defects": 24, "by_their_mass_alone": 0.68, "by_their_bonds_alone": 29, "in_the_pure_crystal": 40}, "2 THz": {"by_the_defects": 99, "by_their_mass_alone": 2.1, "by_their_bonds_alone": 110, "in_the_pure_crystal": 61}, "3 THz": {"by_the_defects": 110, "by_their_mass_alone": 12, "by_their_bonds_alone": 130, "in_the_pure_crystal": 120}, "4 THz": {"by_the_defects": 120, "by_their_mass_alone": 37, "by_their_bonds_alone": 120, "in_the_pure_crystal": 190}, "6 THz": {"by_the_defects": 140, "by_their_mass_alone": 51, "by_their_bonds_alone": 130, "in_the_pure_crystal": 330}, "8 THz": {"by_the_defects": 180, "by_their_mass_alone": 21, "by_their_bonds_alone": 180, "in_the_pure_crystal": 670}}}, "lowest_resonance": {"frequency_THz": 2.2}, "the_guest's_neighbours": [{"to": "1 O", "distance_Å": 1.52, "stretching_constant_eV_per_Å2": 33.3}, {"to": "2 O", "distance_Å": 1.55, "stretching_constant_eV_per_Å2": 27.5}, {"to": "1 O", "distance_Å": 1.59, "stretching_constant_eV_per_Å2": 21.5}, {"to": "1 O", "distance_Å": 2.92, "stretching_constant_eV_per_Å2": -1.7}, {"to": "1 O", "distance_Å": 2.98, "stretching_constant_eV_per_Å2": -1.9}, {"to": "1 O", "distance_Å": 2.99, "stretching_constant_eV_per_Å2": -1.4}], "Hf's_neighbours_in_the_pure_crystal": [{"to": "1 O", "distance_Å": 2.03, "stretching_constant_eV_per_Å2": 7.2}, {"to": "1 O", "distance_Å": 2.04, "stretching_constant_eV_per_Å2": 6.5}, {"to": "2 O", "distance_Å": 2.12, "stretching_constant_eV_per_Å2": 4.0}, {"to": "1 O", "distance_Å": 2.15, "stretching_constant_eV_per_Å2": 3.6}, {"to": "1 O", "distance_Å": 2.22, "stretching_constant_eV_per_Å2": -0.2}, {"to": "1 O", "distance_Å": 2.23, "stretching_constant_eV_per_Å2": 1.0}], "principal_stiffnesses_against_moving_that_atom_alone_eV_per_Å2": {"P": [45.2, 59.2, 69.4], "Hf in the pure crystal": [24.0, 25.2, 25.5]}}, "PBEsol": {"mean_conductivity_at_300_K_without_free_carriers_W_per_m_K": {"pure": 13.2, "1e17 per cm³": 13.2, "1e18 per cm³": 13.1, "1e19 per cm³": 12.4, "1e20 per cm³": 8.98, "1e21 per cm³": 4.16}, "defects_per_cm3_that_lower_it_by": {"a tenth": 1.8e+19, "half": 2.8e+20}, "with_1e20_defects_per_cm3": {"fall_at_300_K_percent": 32, "added_thermal_resistivity_at_300_K_m_K_per_kW": 36, "conductivity_at_300_K_with_part_of_the_scattering_W_per_m_K": {"the change of mass alone": 12.4, "the change of the bonds alone": 8.8}, "other_conductivities_W_per_m_K": {"along a, at 300 K": {"pure": 13.0, "with_defects": 8.8}, "along b, at 300 K": {"pure": 15.4, "with_defects": 10.3}, "across a and b, at 300 K": {"pure": 11.3, "with_defects": 7.88}, "at 200 K": {"pure": 22.2, "with_defects": 12.4}, "at 400 K": {"pure": 9.56, "with_defects": 7.18}, "at 600 K": {"pure": 6.33, "with_defects": 5.26}, "with boundaries that limit free paths to 20 nm, at 300 K": {"pure": 5.37, "with_defects": 4.13}, "with boundaries that limit free paths to 100 nm, at 300 K": {"pure": 8.44, "with_defects": 5.75}, "with boundaries that limit free paths to 1000 nm, at 300 K": {"pure": 11.4, "with_defects": 7.49}}, "below_which_half_of_the_heat_is_carried_by_relaxation_times_at_300_K": {"frequency_THz": {"pure": 2.3}, "free_path_nm": {"pure": 42}}, "mean_scattering_rates_of_phonons_at_300_K_per_ns": {"1.5 THz": {"by_the_defects": 22, "by_their_mass_alone": 0.73, "by_their_bonds_alone": 26, "in_the_pure_crystal": 40}, "2 THz": {"by_the_defects": 91, "by_their_mass_alone": 2.2, "by_their_bonds_alone": 100, "in_the_pure_crystal": 60}, "3 THz": {"by_the_defects": 100, "by_their_mass_alone": 12, "by_their_bonds_alone": 120, "in_the_pure_crystal": 120}, "4 THz": {"by_the_defects": 120, "by_their_mass_alone": 37, "by_their_bonds_alone": 120, "in_the_pure_crystal": 180}, "6 THz": {"by_the_defects": 130, "by_their_mass_alone": 51, "by_their_bonds_alone": 130, "in_the_pure_crystal": 320}, "8 THz": {"by_the_defects": 170, "by_their_mass_alone": 21, "by_their_bonds_alone": 170, "in_the_pure_crystal": 670}}}, "lowest_resonance": {"frequency_THz": 2.2}, "the_guest's_neighbours": [{"to": "1 O", "distance_Å": 1.55, "stretching_constant_eV_per_Å2": 28.2}, {"to": "2 O", "distance_Å": 1.56, "stretching_constant_eV_per_Å2": 25.3}, {"to": "1 O", "distance_Å": 1.61, "stretching_constant_eV_per_Å2": 19.0}, {"to": "1 O", "distance_Å": 2.86, "stretching_constant_eV_per_Å2": -1.8}, {"to": "1 O", "distance_Å": 2.94, "stretching_constant_eV_per_Å2": -1.9}, {"to": "1 O", "distance_Å": 2.96, "stretching_constant_eV_per_Å2": -1.2}], "Hf's_neighbours_in_the_pure_crystal": [{"to": "1 O", "distance_Å": 2.03, "stretching_constant_eV_per_Å2": 7.2}, {"to": "1 O", "distance_Å": 2.04, "stretching_constant_eV_per_Å2": 6.7}, {"to": "2 O", "distance_Å": 2.13, "stretching_constant_eV_per_Å2": 4.1}, {"to": "1 O", "distance_Å": 2.15, "stretching_constant_eV_per_Å2": 3.5}, {"to": "1 O", "distance_Å": 2.22, "stretching_constant_eV_per_Å2": 0.3}, {"to": "1 O", "distance_Å": 2.22, "stretching_constant_eV_per_Å2": 1.7}], "principal_stiffnesses_against_moving_that_atom_alone_eV_per_Å2": {"P": [39.5, 53.4, 60.7], "Hf in the pure crystal": [23.0, 24.4, 24.5]}}}, "agreement": "At 300 K, 1e20 of these defects per cm³ lower the mean conductivity by 32% in r²SCAN, 33% in HSE06 and 32% in PBEsol. So the methods agree closely on the added resistivity, whose largest value is 1.04 times the smallest. Beside that of the Hf that it replaces, the guest's mean stiffness is 125% higher in r²SCAN, 133% higher in HSE06 and 113% higher in PBEsol. In every method the change of the bonds alone scatters more than that of mass. The lowest resonance is at 2.2 THz in r²SCAN, 2.2 THz in HSE06 and 2.2 THz in PBEsol.", "structure": {"host": {"cell_in_Å": {"r²SCAN": {"a": 5.09, "b": 5.158, "c": 5.266, "β": 99.473}, "HSE06": {"a": 5.091, "b": 5.147, "c": 5.263, "β": 99.523}, "PBEsol": {"a": 5.075, "b": 5.156, "c": 5.243, "β": 99.625}}, "sites_in_r²SCAN": [["Hf", "4e", 0.2237, 0.0417, 0.2922], ["O", "4e", 0.0523, 0.7422, 0.5209], ["O", "4e", 0.4295, 0.1655, 0.6568]], "starting_structure": "a measured one from the Crystallography Open Database"}, "the_guest's_place_in_r²SCAN_as_fractions_of_the_cell": [0.352, 0.037, 0.286], "nearby_atoms_in_r²SCAN_in_Å_from_the_guest_with_x_along_a_and_y_in_the_plane_of_a_and_b": [["P", 0.0, 0.0, 0.0], ["O", -1.0, -0.81, -0.82], ["O", 0.45, 1.31, -0.7], ["O", 1.23, -0.92, 0.2], ["O", -0.07, 0.48, 1.52], ["O", -1.93, -1.67, 1.37], ["Hf", 1.87, -0.44, 2.24], ["O", -1.96, 1.31, -1.81], ["O", -2.43, 1.27, 1.12], ["O", 2.83, 1.14, 1.0], ["O", 1.52, -1.92, -2.3], ["Hf", -0.3, 2.19, -2.63], ["O", 0.62, -1.87, 2.87], ["O", 0.93, 0.69, -3.28]]}, "notes": {"on all the methods": ["These values are for this defect alone, spread at random, with no clusters or precipitates. The higher concentrations may be far more than the crystal can dissolve.", "A charged defect comes with free carriers or with other defects that balance its charge, and their own scattering is left out, as is any heat that carriers conduct. For a shallow dopant, the free carriers can scatter more than the dopant does.", "The charge's pull on the ions is included only within the supercell. In 16 tests in r²SCAN, carrying it on to 11 Å by Coulomb's law typically raised the added resistivity by about 10% (from −4 to +21%), so it's probably a little low here, unless other charges screen that pull. The rates at the lowest frequencies typically rose by half, and at most nearly threefold, while some others fell. In 56 more tests it moved the lowest resonance by over 10% in about a tenth, and at most by a factor of two.", "In r²SCAN the guest has moved 0.7 Å off the site of the Hf that it replaces, so it isn't a plain substitution.", "Spin–orbit coupling is left out.", "In r²SCAN, the added resistivity at 1e20 per cm³ changes by 0.87% without the finest mesh of wavevectors, by relaxation times, and by 0.21% if the second neighbours' own force constants come from the strain alone.", "One of the pure crystal's shear moduli can be found from its long waves in two ways, which elasticity requires to agree. As speeds of sound, they differ by 9% in r²SCAN, probably from errors in the supercell's most distant force constants. ", "The fit of r²SCAN's third-order constants leaves 9.4% of the cubic forces unexplained, against 3 to 6% in most of our crystals, so the pure crystal's scattering is less sure.", "The pure crystal's own force constants and scattering rates were calculated once beforehand, in 731 core-hours, which the runs below leave out.", "VASP prints its BRMIX warning once in a charged cell's first, rough run, since that starts from neutral atoms' density. That one is harmless."]}, "run_times": ["r²SCAN relaxation in VASP (72 atoms): 914 s on 16 vCPUs (AMD EPYC).", "r²SCAN force constants in VASP, 4 runs (72 atoms): 1,530 to 2,512 s each on 16 vCPUs (AMD EPYC).", "the change in the force constants, and the supercell's stability, 5 runs: 1 to 2 s each on 4 vCPUs (AMD EPYC, Intel Xeon).", "r²SCAN relaxation in VASP (144 atoms): 1,263 s on 32 vCPUs (Intel Xeon).", "r²SCAN force constants in VASP, 11 runs (144 atoms): 1,330 to 2,705 s each on 32 vCPUs (AMD EPYC, Intel Xeon).", "the T-matrix, and the Boltzmann equation in phono3py, 3 runs: 188 to 214 s each on 16 vCPUs (AMD EPYC, Intel Xeon).", "the scattering's phase shifts, for any resonances, 3 runs: 55 to 94 s each on 16 vCPUs (AMD EPYC).", "HSE06 relaxation in VASP, 2 runs (72 atoms): 471 to 1,697 s each on 16 vCPUs (AMD EPYC).", "HSE06 force constants in VASP, 16 runs (72 atoms): 1,555 to 2,881 s each on 16 vCPUs (AMD EPYC, Intel Xeon).", "PBEsol relaxation in VASP (72 atoms): 208 s on 16 vCPUs (Intel Xeon).", "PBEsol force constants in VASP, 2 runs (72 atoms): 656 to 2,229 s each on 16 vCPUs (AMD EPYC)."]}